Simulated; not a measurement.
{"formula": "V3CrCo12", "space_group": "P4/mmm", "property": "magnetocrystalline anisotropy and orbital moments", "method": {"name": "r²SCAN with spin–orbit coupling, in the projected form, by second variation, summed by tetrahedra, without the spins' canting", "program": "dft", "known_error": "On 20 ferromagnetic metals in our tests, given their measured structures and orders, it had the measured easy direction for 16 and the anisotropy constant within a factor of two for 10, but another order can reverse its sign. r²SCAN has no unique form for spins that can tilt. On 60 random magnets with small cells, in the DFT code but with smearing, older PAW data and coarser k-meshes, the spin–orbit part in its multicollinear form, which we trust less, differed from the projected form's by a median of 21%, and had the other sign for 6."}, "notes": ["The anisotropy field is 2K/M, the magnetic hardness is √(K/μ₀M²), and the bound on the energy product is for a coercivity as large as that field.", "The anisotropy is for 0 K, and includes the dipolar energy. We haven't tested the orbital moments against measurements.", "The remaining notes are on the crystal's structure and ground state.", "r²SCAN puts the magnetic metals Cr, Fe and Co too low in energy beside many of their compounds, so one that has been made can seem unstable, most of all where that element is among its competing phases.", "r²SCAN can give a metal moments that are too large, or that the real one lacks, and can choose the wrong order."], "values": {"anisotropy_constant_MJ_per_m3": 0.024, "anisotropy_energy_meV_per_magnetic_atom": 0.0016, "easy_axis": "c", "direction_is_clear_of_the_k_point_error": true, "anisotropy_field_T": 0.14, "magnetic_hardness_parameter": 0.4, "bound_on_the_energy_product_kJ_per_m3": 32, "spin_magnetisation_T": 0.43, "orbital_moments_μB": {"spins along c": {"V1": -0.016, "V2": -0.017, "Cr": -0.001, "Co1": 0.047, "Co2": 0.061, "Co3": 0.048, "Co4": 0.051, "Co5": 0.062}, "spins along a": {"V1": -0.016, "V2": -0.017, "Cr": -0.003, "Co1": 0.054, "Co2": 0.066, "Co3": 0.051, "Co4": 0.048, "Co5": 0.061}}}, "structure": {"cell": {"a": 3.519, "c": 14.052}, "sites": [["V", "1a", 0, 0, 0], ["V", "2g", 0, 0, 0.2484], ["Cr", "1b", 0, 0, 0.5], ["Co", "1c", 0.5, 0.5, 0], ["Co", "1d", 0.5, 0.5, 0.5], ["Co", "2h", 0.5, 0.5, 0.2498], ["Co", "4i", 0, 0.5, 0.1247], ["Co", "4i", 0, 0.5, 0.3755]], "relaxed_in": "r²SCAN", "starting_structure": "a calculated one from the Alexandria database"}, "ground_state": {"method": "r²SCAN", "program": "dft", "energy_above_hull_meV_per_atom": 79, "magnetic_order": "ferrimagnetic"}, "notes_on_the_results": {"notes": ["In the calculated order, spins are opposed in all of the Co4–V2 pairs at 2.47 Å and in none of the Co2–Co5 pairs at 2.48 Å. An element's sites are numbered as they come in the structure. The real crystal's pattern can be another.", "Spin–orbit coupling is added to the collinear state by second variation. In r²SCAN the spin moments within atomic spheres are V1 −1.14, V2 −1.19, Cr −2.68, Co1 1.19, Co2 1.37, Co3 1.13, Co4 1.13, Co5 1.27 μB. The magnetic atoms are taken to be those of V1, V2, Cr, Co1, Co2, Co3, Co4 and Co5.", "The easy axis is c. Spins at right angles to it, along a, cost 0.0016 meV per magnetic atom more, so K = 0.0236 MJ/m³, to within about 0.0113 from the k-points and how they are summed.", "In meV per magnetic atom, the energy along a less that along c is made of +0.0019 from spin–orbit coupling in second variation with smearing, −0.0001 from removing the smearing and −0.0003 from the dipolar fields between the atoms (without a sample's shape). Half the change in each element's spin–orbit energy is V +0.0005, Cr −0.0008, Co +0.0020. That splits what two elements cause together equally between them, and would add up to the first part if second order were exact.", "Orbital moments are means over a site's atoms, projected on orthogonalised (Löwdin) atomic orbitals, in second variation, and positive where parallel to the atom's spin.", "The dipolar part is summed over the spin density of the run without spin–orbit coupling. It leaves out each atom's field on itself, taking an atom to be all the points that lie nearest to it. With touching spheres as the atoms, it would be −0.0002 meV per magnetic atom, in place of −0.0003.", "In its projected form, r²SCAN sees the spin density only along the direction that is being tested, so a tilt of the spins away from that direction has no exchange field. Symmetry lets the spins cant when they lie along some of these directions. The projected form leaves out the energy of that canting, which can exceed the whole anisotropy, and reverse its sign.", "The finest k-mesh has 2,904 points. The directions' energies are summed on it by tetrahedra, which have no smearing but converge more slowly with the k-mesh. The density, the spin and orbital moments and the elements' shares have a Gaussian smearing of 0.1 eV. The PAW data and the cutoff, of 561 eV, are the defaults of the DFT code."]}, "run_times": {"this_property": ["r²SCAN single point (16 atoms, 363 k-points, spin-polarised): 28 s on 8 vCPUs (Intel Xeon).", "NumPy and SciPy, dipolar sum over the spin density: 7 s on 8 vCPUs (Intel Xeon).", "r²SCAN single point with force-theorem magnetic anisotropy, continued from the converged state (16 atoms, 363 k-points, 2,904-point k-mesh for the non-self-consistent bands, spin-polarised): 5.8 min on 8 vCPUs (Intel Xeon).", "Together these used 51 vCPU-minutes."]}}